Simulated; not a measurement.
{"formula": "Sm4Pd4Si3", "space_group": "C2/c", "property": "Bader charges", "method": {"name": "r²SCAN, with Bader's analysis of the density", "program": "our DFT code", "known_error": "In our tests on ten compounds of lanthanides with 4f in the core, our DFT code's charge on the lanthanide was 0.03 to 0.08 e higher than VASP's, and no other element's differed by more."}, "notes": ["Sites are numbered by element in the order of the structure's list, and are given only where an element's atoms differ by 0.05 e or more.", "A Bader charge is not an oxidation state: in a salt it's usually smaller, and in an alloy it also counts how the atoms share the space.", "Our own script averages the atoms' charges, and gives any maximum of the density on a bond between two like atoms of a non-metal or metalloid to those atoms.", "Electrons between the atoms, as in an electride, count as an atom's unless the density has a maximum there.", "The remaining notes are on the crystal's structure and ground state.", "Sm is calculated as trivalent, with its 4f electrons held in the core, so their moment and levels are left out. Its PAW file is pslibrary's, regenerated with an added f projector that was set by agreement with VASP."], "structure": {"cell": {"a": 21.11, "b": 5.552, "c": 7.964, "beta": 108.95}, "sites": [["Sm", "8f", 0.0674, 0.1355, 0.1666], ["Sm", "8f", 0.1701, 0.3768, 0.8933], ["Pd", "8f", 0.0661, 0.3692, 0.5144], ["Pd", "8f", 0.2238, 0.1381, 0.3004], ["Si", "4e", 0, 0.6574, 0.25], ["Si", "8f", 0.1714, 0.1233, 0.5479]], "relaxed_in": "r²SCAN", "starting_structure": "a calculated one from the Materials Project"}, "values": {"mean_charges_e": {"Sm": 1.5, "Pd": -1.09, "Si": -0.54}, "charges_of_unlike_sites_e": {"Sm1": 1.46, "Sm2": 1.54, "Pd1": -1.13, "Pd2": -1.06, "Si1": -0.83, "Si2": -0.4}, "mean_basin_volumes_Å3": {"Sm": 18.6, "Pd": 21.8, "Si": 19.6}}, "ground_state": {"method": "r²SCAN", "program": "our DFT code", "energy_above_hull_meV_per_atom": 49, "magnetic_order_without_4f_moments": "none"}, "run_times": {"this_property": ["Our DFT code, r²SCAN single point with Bader charges (22 atoms, 200 k-points): 41 s on 16 vCPUs (AMD EPYC)."]}}